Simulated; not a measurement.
{"formula": "Ti2Co2Au", "space_group": "P4/mbm", "property": "Mössbauer parameters", "of": {"nucleus": "197Au"}, "method": {"name": "r²SCAN", "program": "dft", "known_error": "Those of linear gold(I) were 11 to 38% too small, and those of square-planar gold(III) up to 1.9 mm/s off, most of all where the measured one is near zero. These runs use the DFT code's usual PAW data, as the ground state did."}, "notes": ["The hyperfine field rests on the calculated magnetic order, leaves out its orbital and dipolar parts, which can be as large, and isn't given as a value. It has hardly been tested at this nucleus, and may be several times off.", "Spin–orbit coupling is left out, which can move the gradients at and beside Au. In our tests it moved some heavy elements' by next to nothing, and Bi's in Bi₂Se₃ by over half.", "The gradients are those of the magnetic state, whose order, uneven filling of the orbitals or slight distortion can give a site a gradient or an asymmetry that the structure's symmetry forbids.", "The line was fitted to shifts from −1.47 to +2.45 mm/s, so one outside that range may be further off.", "The remaining notes are on the crystal's structure and ground state.", "r²SCAN puts the magnetic metals Cr, Fe and Co too low in energy beside many of their compounds, so one that has been made can seem unstable, most of all where that element is among its competing phases.", "r²SCAN can give a metal moments that are too large, or that the real one lacks, and can choose the wrong order."], "structure": {"cell": {"a": 6.86, "c": 2.92}, "sites": [["Ti", "4g", 0.1636, 0.6636, 0], ["Co", "4h", 0.3679, 0.8679, 0.5], ["Au", "2b", 0, 0, 0.5]], "relaxed_in": "r²SCAN", "starting_structure": "a calculated one from the Open Quantum Materials Database"}, "values": {"sites": {"Au": {"isomer_shift_mm_per_s": null, "quadrupole_splitting_mm_per_s": 3.08, "Vzz_1e21_V_per_m2": 29.0, "asymmetry": 0, "Vzz_axis": "along c (towards a neighbouring Au)", "contact_hyperfine_field_T": null}}}, "ground_state": {"method": "r²SCAN", "program": "dft", "energy_above_hull_meV_per_atom": 83, "magnetic_order": "antiferromagnetic"}, "notes_on_the_results": {"notes": ["The parameters are for atoms at rest. Velocities are for the γ ray of 77.3 keV. The splitting has the sign of eQVzz, for the ground level's tabulated quadrupole moment Q of +547 mb (Stone, IAEA, INDC(NDS)-0833, 2021).", "At Au the isomer shift comes out as +3.71 mm/s.", "At Au the calculation gives a contact hyperfine field of zero.", "By Löwdin's projections in the DFT code, Au's d orbitals hold 9.59 electrons, and dxy + dx²−y² − (dxz + dyz)/2 − dz² is −0.07, with z along the axis of Vzz. These counts move charge from anions to cations, so they compare only between sites with like neighbours, and to about 0.03 electron. A positive imbalance makes Vzz more positive, but uneven p orbitals, which aren't counted, often outweigh it.", "The isomer shift is against a source in Pt, from the density at the nucleus by a straight line that is fitted to the measured shifts of 12 sites. It misses those by nearly a fifth of their range, so the shift isn't given as a value."]}, "run_times": {"this_property": ["r²SCAN single point with electric field gradients (10 atoms, 2,736 k-points, spin-polarised): 2.6 min on 16 vCPUs (Intel Xeon).", "r²SCAN single point with electric field gradients on a coarser k-mesh as a check (10 atoms, 1,372 k-points, spin-polarised): 6.6 min on 4 vCPUs (Intel Xeon).", "r²SCAN single point (10 atoms, 600 k-points, spin-polarised): 50 s on 16 vCPUs (AMD EPYC).", "Together these used 81 vCPU-minutes."]}}